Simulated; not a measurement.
{"formula": "La2Ir4AsP3", "space_group": "P-4m2", "property": "orbital make-up of the electronic states", "method": {"name": "r²SCAN, with Löwdin's projections of the states", "program": "our DFT code", "known_error": "In our tests on 61 crystals, our DFT code and VASP agreed within 0.05 eV on a centre and 1 point on a share nine times in ten, but another choice of orbitals often changes a share by 10 to 60% of itself, and typically moves a centre by 0.1 eV, or by 0.3 for an early metal's d and 0.7 for a metal's p."}, "notes": ["Our DFT code projects the states on free atoms' orbitals, made orthogonal by Löwdin's method, and our own script averages over energy, so counts and shares are approximate.", "A shell's centre is the mean energy of the middle 80% of its filled states, over all its element's atoms, and its marks are the means around their 10% and 90% points. Its count includes its share of the bonds, so a formally empty shell has one too.", "Energies are from the Fermi level, and states are counted down to −12 eV, or −17 for La 5d, As 4s, As 4p and P 3p. A shell may have gaps between its marks, so its centre is a mean and needn't be a level. Weight in a distant band can pull a mark far out, and the centre too.", "Densities of states are of both spins, and are converged to about 5%, except beside narrow peaks and in dips. Those at the Fermi level are averaged over about 0.1 eV, so beside a steep edge they take in its tail.", "The rest of the states lies in shells that aren't named, such as most elements' outer s, or in no orbital, as between the atoms. Most metals' empty p shells aren't projected on, so their neighbours' counts and shares take in part of that weight.", "The d shell of La is wide enough to take in part of the neighbours' states, so its weight in the filled states and at the Fermi level can be too high.", "The f shell of La is empty in the free atom, so its count is mixed in from other states, and its weight in the filled states and at the Fermi level depends much on the projection.", "These states are calculated without spin–orbit coupling, which would split Ir 5d."], "structure": {"cell": {"a": 4.223, "c": 9.75}, "sites": [["La", "2g", 0, 0.5, 0.254], ["Ir", "1a", 0, 0, 0], ["Ir", "1b", 0.5, 0.5, 0], ["Ir", "2g", 0, 0.5, 0.6187], ["As", "1c", 0.5, 0.5, 0.5], ["P", "1d", 0, 0, 0.5], ["P", "2g", 0, 0.5, 0.8628]], "relaxed_in": "r²SCAN", "starting_structure": "a calculated one from the Alexandria database"}, "values": {"filled_shells": {"La 5d": {"electrons_per_atom": 2.4, "centre_eV": -3.23, "lower_mark_eV": null, "upper_mark_eV": -0.5}, "La 4f": {"electrons_per_atom": 0.2, "centre_eV": -2.15, "lower_mark_eV": -5.7, "upper_mark_eV": -0.2}, "Ir 5d": {"electrons_per_atom": 7.8, "centre_eV": -3.54, "lower_mark_eV": -6.1, "upper_mark_eV": -1.4}, "As 4s": {"electrons_per_atom": 1.5, "centre_eV": -12.3, "lower_mark_eV": -13.7, "upper_mark_eV": -5.6}, "As 4p": {"electrons_per_atom": 3.4, "centre_eV": -4.99, "lower_mark_eV": -8.4, "upper_mark_eV": -1.1}, "P 3p": {"electrons_per_atom": 3.5, "centre_eV": -5.11, "lower_mark_eV": -7.3, "upper_mark_eV": -1.3}}, "states_at_the_fermi_level_per_eV_per_atom": 0.41, "mean_states_per_eV_per_atom_in_ranges_from_the_fermi_level": {"−1.5 to 0 eV": 0.49, "−0.3 to 0 eV": 0.45, "0 to 0.3 eV": 0.41, "0 to 1.5 eV": 0.38}, "shares_at_the_fermi_level_percent": {"Ir 5d": 38, "La 5d": 21, "P 3p": 20, "La 4f": 5, "As 4p": 5, "As 4s": 1, "the rest": 11}, "states_at_the_fermi_level_per_eV_per_atom_of_its_element": {"La 5d": 0.42, "La 4f": 0.11, "Ir 5d": 0.39, "As 4s": 0.044, "As 4p": 0.2, "P 3p": 0.27}}, "ground_state": {"method": "r²SCAN", "program": "our DFT code", "energy_above_hull_meV_per_atom": 62, "magnetic_order": "none"}, "notes_on_the_results": {"notes": ["Part of La 5d lies far down, among the s bands, which pull its lower mark down to −9.8 eV, so that isn't given as a value.", "Within 1.5 eV of the Fermi level the density of states, per eV and atom and averaged over about 0.1 eV, is highest (0.66) at −1.45 eV. Within 1.5 eV of the Fermi level it is lowest (0.26) at +0.95 eV."]}, "run_times": {"this_property": ["Our DFT code, r²SCAN single point with density of states (10 atoms, 324 k-points, 1,792-point k-mesh for the density of states): 25 s on 16 vCPUs (AMD EPYC)."]}}